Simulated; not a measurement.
{"formula": "Sb2S3", "space_group": "Pnma", "property": "the gap and the moments in HISS, a hybrid with two range separations", "method": {"name": "a middle-range hybrid, starting from the crystal as relaxed in r²SCAN+rVV10", "program": "dft", "run_in": "HISS", "in_general": "HISS has exact exchange only at middle range (Lucero et al., 2012). Spin–orbit coupling and zero-point motion are left out. Allowing for those, in our tests it usually beat HSE06 in main-group semiconductors above 1.5 eV (tetrahedral ones mostly within 0.3), copper and silver halides, and wide-gap ionic crystals, though there it stays too narrow. Narrower gaps were too wide, and transition-metal oxides' by up to 3 eV. The DFT code gives the levels and the moments, and our own scripts find the band edges among them.", "caveats": ["The authors of HISS fitted its three parameters partly to the band gaps of a small set of solids, and this crystal may have been among them."]}, "notes": ["The DFT code calculated the crystal as relaxed in r²SCAN+rVV10, with no atom moved, in HISS, which has exact exchange only at middle range, on PBE: at most 36%, where two electrons are 0.8 Å apart, and none where they meet or are far apart."], "structure": {"cell": {"a": 11.479, "b": 3.842, "c": 11.214}, "sites": [["Sb", "4c", 0.0289, 0.25, 0.1732], ["Sb", "4c", 0.3526, 0.25, 0.965], ["S", "4c", 0.0496, 0.25, 0.6223], ["S", "4c", 0.2046, 0.25, 0.3091], ["S", "4c", 0.376, 0.25, 0.5608]], "relaxed_in": "r²SCAN+rVV10", "starting_structure": "a measured one from the Crystallography Open Database"}, "values": {"band_gap_by_HISS_in_eV": 2.06, "excess_of_the_least_direct_gap_over_the_band_gap_by_HISS_in_eV": 0.12}, "notes_on_the_results": {"notes": ["Band gap (HISS): 2.06 eV, indirect, from Γ to the zone-boundary point k = (0, 0, 0.5). At their nearest, the two edges' k-points lie 0.28 Å⁻¹ apart. The least direct gap is 2.18 eV, at Γ. r²SCAN+rVV10's own gap is 1.47 eV, and its least direct gap is 1.60 eV. Here k is in the reciprocal axes of the conventional cell."]}, "run_times": {"this_calculation": ["HISS single point with band energies (20 atoms, 32 k-points, bands at 1 k-point): 1.8 min on 32 vCPUs (Intel Xeon)."]}}